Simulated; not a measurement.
{"formula": "MgZnSn2As4", "space_group": "I-4", "property": "point defect", "of": {"defect": "Al on Mg's site"}, "method": {"name": "DD-RSH-CAM supercell at one k-point, with the atoms held where r²SCAN+rVV10 left them after a search in PBEsol, and corrected for its size", "program": "VASP 6.6.1, with our DFT code for the band gap and the permittivities, and pydefect 0.10.1 for the correction", "known_error": "Seventeen donors' levels were 0.19 eV from measured ones on average, but the six deeper than 0.1 eV were 0.4 off and the worst 1.7."}, "notes": ["Charges from +1 to −1 were calculated, in a supercell of 48 atoms whose images lie 11.1 Å apart. There, at one mean-value k-point, away from Γ, VASP relaxed seven defect structures with PBEsol, and then, with r²SCAN+rVV10, the best at each charge that the defect held. A relaxation stops, often at its first step in the second functional, once it is predicted to gain under 4 meV more in the first or 8 meV in the second, and that gain is counted. One that runs out of steps may have up to 50 meV left. The size correction (after Kumagai and Oba) uses a static permittivity of 13.6 to 14.1 by axis.", "Only the nearest neighbours are listed, so longer bonds may be left out.", "A shallow level's depth isn't the hybrid's own, since the model takes its mass and permittivity from the study in r²SCAN."], "caution": "Some of these results are doubtful; see the notes after them.", "structure": {"cell": {"a": 5.942, "c": 11.848}, "sites": [["Mg", "2a", 0, 0, 0], ["Zn", "2c", 0, 0.5, 0.25], ["Sn", "2b", 0, 0, 0.5], ["Sn", "2d", 0, 0.5, 0.75], ["As", "8g", 0.2376, 0.2593, 0.1288]], "relaxed_in": "r²SCAN+rVV10", "starting_structure": "a calculated one from the Open Quantum Materials Database"}, "values": {"host_band_gap_eV": 1.11, "stable_charges": [1, 0], "transition_levels": [{"charges": "+1/0", "above_valence_band_eV": 1.11, "below_conduction_band_eV": 0.0, "kind": "shallow donor"}]}, "ground_state": {"method": "r²SCAN+rVV10", "program": "our DFT code", "energy_above_hull_meV_per_atom": 8, "magnetic_order": "none"}, "notes_on_the_results": {"notes": ["VASP then ran DD-RSH-CAM on two of the defect's structures and on the perfect cell, with the atoms held. Those are the states that were stable in r²SCAN or might become so, and the hybrid hasn't tested any other charge. The valence-band top is the perfect cell's highest level, moved by r²SCAN's step from its k-point to the true top, and the gap of 1.1 eV is DD-RSH-CAM's by our DFT code. These values leave out spin–orbit coupling, which narrows the ground state's gap by 0.08 eV. DD-RSH-CAM's share of exact exchange falls from 100% at short range to 9% at long range, which is the inverse of the crystal's electronic permittivity, and is half way between at 0.4 Å.", "As the Fermi level rises through the gap, the defect's charge goes from +1 to 0. (+1/0) is shallow: no deeper state of its electron was found, and a hydrogen-like model with a calculated band mass of 0.081 free-electron masses binds it by under 0.01 eV. No negative state was found to be stable in the gap.", "Counting from the valence-band top, the study from r²SCAN+rVV10's energies, in HSE06's gap of 1.0 eV, has (+1/0) shallow, under 0.01 eV from the conduction-band bottom by a hydrogen-like model.", "At a charge of +1, it has 4 As at 2.49 Å, where Mg had 4 As at 2.59 Å.", "At a charge of −1 the extra electrons spread widely from each of the search's usual starting structures that settled in PBEsol, whose conduction band lies too low. So two distorted starting structures were relaxed again at a k-point where that band lies 0.18 eV higher. None gave a settled structure with those electrons localised in the gap. A DX centre isn't ruled out.", "The remaining notes are on the crystal's structure and ground state.", "At its size, the gap in r²SCAN+rVV10 is typically 20 to 40% too narrow, by our tests, and can be under half the real one."]}, "run_times": {"this_property": ["Our DFT code, r²SCAN DFPT permittivity and Born charges with their ground state (8 atoms, 200 k-points, further k-points of its own for the field's response): 70 s on 16 vCPUs (AMD EPYC).", "Our DFT code, RPA@r²SCAN dielectric matrix at one q-point with its ground state (8 atoms, 4 k-points, 873 empty bands, 150 eV screening cutoff): 25 s on 16 vCPUs (AMD EPYC).", "Our DFT code, DD-RSH-CAM single point (8 atoms, 75 k-points): 84 s on 16 vCPUs (AMD EPYC).", "Our DFT code, DD-RSH-CAM's screened stand-in single point with band energies (8 atoms, 75 k-points, bands at 1 k-point): 61 s on 16 vCPUs (AMD EPYC).", "Our DFT code, r²SCAN single point, 2 runs (8 atoms): 8 s (4×4×4 k-mesh) and 13 s (200 k-points) on 4 vCPUs.", "Our DFT code, r²SCAN single point with band energies, 3 runs (8 atoms): from 9 s (5×5×5 k-mesh, bands at 4 k-points) to 29 s (128 k-points, bands at 97 k-points) on 4 vCPUs (AMD EPYC), summing to 49 s.", "Our DFT code, HSE06 single point with band energies (8 atoms, 75 k-points, bands at 1 k-point): 51 s on 16 vCPUs (AMD EPYC).", "Our DFT code, r²SCAN DFPT Γ-point phonons, permittivity and Born charges with their ground state (8 atoms, 200 k-points, further k-points of its own for the field's response): 2.3 min on 16 vCPUs (AMD EPYC).", "pydefect, finite-size charge corrections, 8 runs: 2 to 3 s each on 4 vCPUs, summing to 17 s.", "Its runs, timed or not, include those on the perfect crystal, and the semilocal search for the defect's structures."]}}